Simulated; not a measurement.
{"material": "Cu(111) on LiF(110) (rock salt structure)", "family": "metal films on oxides and halides", "design": {"metal": "Cu(111)", "substrate": "LiF(110)"}, "interface": "Cu(111) on LiF(110) (rock salt structure)", "metal_structure": "fcc", "model": "A clean film on a clean face, at 0 K. It is strained to a common cell with at least six of its atoms to a layer, and never to a smaller one or a multiple of that, even where the two lattices match, so it usually meets the face at many different sites. The work of adhesion is the work to part them, or twice the metal's surface energy if that is less. The contact angle follows from it by the Young–Dupré equation.", "method": "r²SCAN+rVV10 with PAW at 450 eV, in the DFT code. The learned potential PET-MAD searched for the face's reconstruction and the film's placing, and DFT relaxed the lowest that it found, with the ceramic's lower half held and the film's outer layers rigid. There is no dipole correction. Each material's crystal and surface energy, and an insulator's band edges, were calculated once beforehand, and aren't among this design's timed runs.", "check_against_measurements": {"summary": "The work of adhesion was compared with published wetting, mostly read at second hand (Harding 1970, Ogino 1973, Li 1992, Gladkikh 2015, and others). Nearly all is of liquid drops, whose works were divided by 0.78, the median ratio of the liquids' measured tensions to the calculated surface energies. On 46 pairs, changes were 0.73 J/m² off, against 0.84 for predicting none, but changes of substrate alone were no better than predicting none, and Fe, Co and Ni on silica came out about 1 J/m² too low. So the least change is supported only for a change of metal. A single contact angle, fitted to all pairs, does better, at 0.60. Pairs that reacted in the laboratory were left out, though some are allowed here, such as Ti on MgO. The angle was not scored, and the height and the barrier are unchecked. Three pairs that were found later, on Y₂O₃ and BaTiO₃, were missed by 0.4 to 0.6 J/m², and leave those figures nearly as they are. Only 16 of the listed crystals were compared, so the rest are unchecked, as are films of Sb, Bi and compounds.", "properties": {"work of adhesion": {"bar": "missed, with an error in a change of 0.73 J/m² where at most 0.45 was allowed, and 73% of signs right where 80% were needed", "least_change_taken_as_resolved": "0.8 J/m²"}}, "failed": {"a work of adhesion's change between two substrates": "an error in a change of 0.68 J/m², against a bar of 0.45 and 0.60 for predicting no change"}}, "work_of_adhesion_J_per_m2": 0.6, "work_to_part_J_per_m2": 0.6, "work_to_part_before_sides_relax_J_per_m2": 0.66, "work_to_part_by_PET_MAD_J_per_m2": 0.53, "contact_angle_degrees": 133, "metal_surface_energy_J_per_m2": 1.85, "ceramic_surface_energy_mean_of_both_faces_J_per_m2": 1.05, "first_layer_above_highest_ceramic_atom_angstrom": 2.38, "first_layer_to_nearest_ceramic_atom": {"Cu–F": {"least_angstrom": 2.26, "mean_angstrom": 2.77}, "Cu–Li": {"least_angstrom": 2.78, "mean_angstrom": 2.85}}, "in_the_top_angstrom_of_a_cell_of_the_bare_face": "1 F and 1 Li", "area_angstrom2": 55.8, "film_principal_strains": [0.056, -0.0374], "angle_as_laid_between_film_shortest_in_plane_bond_and_face_shortest_repeat_degrees": 8.9, "k_mesh": [5, 2, 1], "electron_barrier_with_HSE06_edges_eV": 5.95, "ceramic_HSE06_gap_on_its_mesh_eV": 11.8, "barrier_range_over_the_middle_atoms_eV": 0.23, "barrier_definition": "The bulk's HSE06 conduction edge, lined up on the electrostatic potential at the slab's middle atoms, less the slab's r²SCAN+rVV10 Fermi level. The range is the span of those atoms' line-ups. That span is between single sites of a thin, relaxed slab, and isn't the mean's error. In 173 test designs the innermost atoms alone moved the mean by at most about 0.25 eV.", "bulk_HSE06_and_r2SCAN_edges_seconds_on_16_CPUs": 9, "structure_relaxed_by_PET_MAD": {"cell_angstrom": [[2.81, 3.973, 0.0], [-8.428, 7.946, 0.0], [0.0, 0.0, 26.465]], "elements": ["F", "F", "F", "F", "F", "Li", "Li", "Li", "Li", "Li", "F", "F", "F", "F", "F", "Li", "Li", "Li", "Li", "Li", "F", "F", "F", "F", "F", "Li", "Li", "Li", "Li", "Li", "F", "F", "F", "F", "F", "Li", "Li", "Li", "Li", "Li", "F", "F", "F", "F", "F", "Li", "Li", "Li", "Li", "Li", "F", "F", "F", "F", "F", "Li", "Li", "Li", "Li", "Li", "Cu", "Cu", "Cu", "Cu", "Cu", "Cu", "Cu", "Cu", "Cu", "Cu", "Cu", "Cu", "Cu", "Cu", "Cu", "Cu", "Cu", "Cu", "Cu", "Cu", "Cu", "Cu", "Cu", "Cu", "Cu", "Cu", "Cu", "Cu", "Cu", "Cu", "Cu", "Cu", "Cu", "Cu", "Cu", "Cu", "Cu", "Cu", "Cu", "Cu"], "positions_angstrom": [[-5.622, 9.934, 5.5], [-2.813, 5.961, 5.5], [-5.622, 5.961, 5.5], [-0.003, 1.988, 5.5], [-0.003, 5.961, 5.5], [-5.62, 7.94, 5.62], [-2.81, 3.967, 5.62], [-2.81, 7.94, 5.62], [-5.62, 11.913, 5.62], [-0.001, 3.967, 5.62], [-4.217, 7.948, 6.854], [-1.407, 3.974, 6.854], [-1.407, 7.948, 6.854], [-7.026, 7.948, 6.854], [1.402, 3.974, 6.854], [-4.218, 9.931, 6.802], [-1.409, 5.958, 6.802], [-4.218, 5.958, 6.802], [1.401, 1.984, 6.802], [-1.409, 1.984, 6.802], [-5.619, 9.933, 8.314], [-2.81, 5.96, 8.314], [-5.619, 5.96, 8.314], [-0.0, 1.987, 8.314], [0.0, 5.96, 8.314], [-5.619, 7.946, 8.314], [-2.81, 3.973, 8.314], [-2.81, 7.946, 8.314], [0.0, 0.0, 8.314], [0.0, 3.973, 8.314], [-4.208, 7.949, 9.72], [-1.392, 3.979, 9.739], [-4.197, 3.985, 9.735], [-7.029, 7.937, 9.735], [1.404, 3.969, 9.739], [-4.217, 9.926, 9.644], [-1.404, 5.971, 9.659], [-4.216, 5.97, 9.645], [1.402, 1.976, 9.66], [-1.405, 1.986, 9.666], [-5.635, 9.907, 11.166], [-2.76, 5.993, 11.168], [-5.6, 5.965, 11.152], [0.001, 1.968, 11.186], [0.031, 5.98, 11.187], [-5.614, 7.93, 11.175], [-2.774, 4.004, 11.169], [-2.781, 7.969, 11.172], [2.803, 3.943, 11.169], [0.015, 3.972, 11.171], [-4.195, 7.958, 12.496], [-1.37, 4.006, 12.542], [-4.153, 4.052, 12.546], [-7.05, 7.876, 12.546], [1.398, 3.939, 12.547], [-4.209, 9.892, 12.372], [-1.363, 6.012, 12.419], [-4.177, 6.015, 12.376], [-7.028, 9.879, 12.42], [-1.388, 1.988, 12.436], [0.396, 10.402, 14.935], [-1.049, 8.436, 14.726], [-3.515, 8.923, 14.869], [-2.08, 10.894, 14.884], [-4.57, 11.392, 14.737], [-7.135, 11.748, 14.703], [-3.163, 13.368, 14.935], [-5.713, 13.721, 14.943], [0.134, 6.08, 14.943], [1.511, 8.086, 14.698], [1.547, 9.575, 16.9], [0.114, 7.636, 16.835], [-2.409, 7.977, 16.873], [-1.023, 9.949, 16.876], [-3.564, 10.409, 16.838], [-6.07, 10.865, 16.837], [-2.104, 12.36, 16.906], [-4.602, 12.785, 16.896], [-7.134, 13.182, 16.897], [-5.78, 15.229, 16.833], [-0.168, 4.71, 18.91], [1.236, 6.697, 18.91], [-1.292, 7.094, 18.91], [0.112, 9.081, 18.91], [-2.416, 9.478, 18.91], [-4.945, 9.876, 18.91], [-1.011, 11.465, 18.91], [-3.54, 11.862, 18.91], [-6.068, 12.26, 18.91], [-4.664, 14.246, 18.91], [0.206, 10.538, 20.966], [-1.198, 8.551, 20.966], [-3.727, 8.948, 20.966], [-2.322, 10.935, 20.966], [-4.851, 11.332, 20.966], [-7.379, 11.73, 20.966], [-3.446, 13.319, 20.966], [-5.975, 13.716, 20.966], [-0.075, 6.167, 20.966], [1.33, 8.154, 20.966]]}, "structure_relaxed_by_DFT": {"cell_angstrom": [[2.81, 3.973, 0.0], [-8.428, 7.946, 0.0], [0.0, 0.0, 26.465]], "elements": ["F", "F", "F", "F", "F", "Li", "Li", "Li", "Li", "Li", "F", "F", "F", "F", "F", "Li", "Li", "Li", "Li", "Li", "F", "F", "F", "F", "F", "Li", "Li", "Li", "Li", "Li", "F", "F", "F", "F", "F", "Li", "Li", "Li", "Li", "Li", "F", "F", "F", "F", "F", "Li", "Li", "Li", "Li", "Li", "F", "F", "F", "F", "F", "Li", "Li", "Li", "Li", "Li", "Cu", "Cu", "Cu", "Cu", "Cu", "Cu", "Cu", "Cu", "Cu", "Cu", "Cu", "Cu", "Cu", "Cu", "Cu", "Cu", "Cu", "Cu", "Cu", "Cu", "Cu", "Cu", "Cu", "Cu", "Cu", "Cu", "Cu", "Cu", "Cu", "Cu", "Cu", "Cu", "Cu", "Cu", "Cu", "Cu", "Cu", "Cu", "Cu", "Cu"], "positions_angstrom": [[-5.622, 9.934, 5.5], [-2.813, 5.961, 5.5], [-5.622, 5.961, 5.5], [-0.003, 1.988, 5.5], [-0.003, 5.961, 5.5], [-5.62, 7.94, 5.62], [-2.81, 3.967, 5.62], [-2.81, 7.94, 5.62], [-5.62, 11.913, 5.62], [-0.001, 3.967, 5.62], [-4.217, 7.948, 6.854], [-1.407, 3.974, 6.854], [-1.407, 7.948, 6.854], [-7.026, 7.948, 6.854], [1.402, 3.974, 6.854], [-4.218, 9.931, 6.802], [-1.409, 5.958, 6.802], [-4.218, 5.958, 6.802], [1.401, 1.984, 6.802], [-1.409, 1.984, 6.802], [-5.619, 9.933, 8.314], [-2.81, 5.96, 8.314], [-5.619, 5.96, 8.314], [0.0, 1.987, 8.314], [0.0, 5.96, 8.314], [-5.619, 7.946, 8.314], [-2.81, 3.973, 8.314], [-2.81, 7.946, 8.314], [0.0, 0.0, 8.314], [0.0, 3.973, 8.314], [-4.212, 7.946, 9.678], [-1.399, 3.974, 9.699], [-4.204, 3.977, 9.692], [-7.03, 7.941, 9.688], [1.4, 3.97, 9.698], [-4.215, 9.927, 9.659], [-1.401, 5.966, 9.669], [-4.211, 5.966, 9.661], [1.402, 1.978, 9.667], [-1.404, 1.985, 9.672], [-5.636, 9.915, 11.117], [-2.784, 5.975, 11.122], [-5.612, 5.96, 11.106], [-0.009, 1.971, 11.136], [0.012, 5.966, 11.139], [-5.624, 7.934, 11.151], [-2.794, 3.99, 11.16], [-2.795, 7.96, 11.153], [2.799, 3.95, 11.156], [0.001, 3.968, 11.16], [-4.206, 7.951, 12.43], [-1.388, 3.988, 12.48], [-4.183, 4.018, 12.468], [-7.045, 7.899, 12.457], [1.393, 3.941, 12.477], [-4.216, 9.908, 12.368], [-1.389, 5.993, 12.402], [-4.201, 5.992, 12.373], [-7.031, 9.888, 12.397], [-1.401, 1.977, 12.412], [0.408, 10.448, 14.944], [-1.034, 8.488, 14.783], [-3.528, 8.924, 14.884], [-2.096, 10.89, 14.9], [-4.6, 11.345, 14.799], [-7.149, 11.733, 14.736], [-3.2, 13.333, 14.94], [-5.729, 13.707, 14.951], [0.141, 6.104, 14.952], [1.516, 8.112, 14.733], [1.544, 9.571, 16.9], [0.113, 7.627, 16.86], [-2.407, 7.995, 16.886], [-1.009, 9.966, 16.891], [-3.551, 10.403, 16.873], [-6.074, 10.838, 16.859], [-2.108, 12.365, 16.908], [-4.619, 12.772, 16.906], [-7.148, 13.163, 16.9], [-5.789, 15.205, 16.852], [-0.167, 4.719, 18.911], [1.238, 6.705, 18.911], [-1.291, 7.103, 18.911], [0.114, 9.089, 18.911], [-2.415, 9.487, 18.911], [-4.943, 9.884, 18.911], [-1.01, 11.473, 18.911], [-3.538, 11.871, 18.911], [-6.067, 12.268, 18.911], [-4.662, 14.255, 18.911], [0.208, 10.546, 20.967], [-1.197, 8.56, 20.967], [-3.726, 8.957, 20.967], [-2.321, 10.944, 20.967], [-4.85, 11.341, 20.967], [-7.378, 11.738, 20.967], [-3.445, 13.328, 20.967], [-5.973, 13.725, 20.967], [-0.073, 6.176, 20.967], [1.331, 8.162, 20.967]]}, "run_times": ["search of a film's placings with PET-MAD (100 atoms): 75 s on 16 vCPUs (AMD EPYC).", "r²SCAN+rVV10 relaxation of a slab, 5 runs (40 to 100 atoms): 29 to 237 s each on 16 vCPUs (AMD EPYC, Intel Xeon).", "r²SCAN+rVV10 levels of a slab (100 atoms): 38 s on 16 vCPUs (AMD EPYC)."]}